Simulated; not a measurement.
{"formula": "LaH2", "space_group": "Fm-3m", "property": "relaxed structure and ground state", "method": {"name": "PBE", "program": "dft", "in_general": "The crystal is relaxed with density functional theory in a plane-wave PAW code, using PBE, a GGA functional, with spin. DFT starts from a learned potential's guess (PET-MAD or PET-OMat) where that lies near the starting structure, and from the starting structure too where the guess goes far. A few collinear magnetic orders are tried wherever a moment survives, and the relaxation keeps the starting symmetry unless such an order lowers it. All this is at 0 K, for perfectly ordered crystals, without zero-point energy, spin–orbit coupling, a Hubbard U or long-range dispersion forces."}, "values": {"volume_Å3_per_atom": 15.12, "density_g_per_cm3": 5.16, "formation_energy_eV_per_atom": -0.628, "band_gap_eV": 0.0, "magnetic_order": "none"}, "structure": {"cell": {"a": 5.661}, "sites": [["La", "4a", 0, 0, 0], ["H", "8c", 0.25, 0.25, 0.25]], "relaxed_in": "PBE", "starting_structure": "a measured one from the Crystallography Open Database", "before_relaxation": {"space_group": "Fm-3m", "cell": {"a": 5.658}, "sites": [["La", "4a", 0, 0, 0], ["H", "8c", 0.25, 0.25, 0.25]]}}, "measured": ["Measured at an unlisted temperature: a = 5.658 Å (Zeitschrift für Physikalische Chemie (Frankfurt Am Main) 114, 45, 1979; COD 1538926). The relaxed volume is 0.2% larger."], "notes_on_the_results": {"notes": ["Relaxed LaH₂: space group Fm-3m, 3 atoms in the primitive cell, 15.12 Å³ per atom, 5.16 g/cm³", "Neighbours: La has 8 H at 2.45 Å and 12 La at 4.00 Å [LaH₈ cube]. H has 4 La at 2.45 Å.", "Formation energy: −0.628 eV per atom, from double hcp La (space group P6_3/mmc) and H₂ molecules.", "Magnetism: no moments. No lower state came from starting with parallel spins.", "Band gap (PBE): none, so it is a metal. The density of states at the Fermi level, averaged over about 0.1 eV, is 0.33 per eV per atom."]}, "run_times": {"this_calculation": ["PBE single point, 4 runs (3 atoms): from 3 s (9×9×9 k-mesh, light settings) to 5 s (9×9×9 k-mesh, spin-polarised, light settings) on 4 vCPUs (Intel Xeon), summing to 16 s.", "PBE relaxation, 2 runs (3 atoms): 5 s (9×9×9 k-mesh, 4 steps) and 8 s (17×17×17 k-mesh, 5 steps) on 4 vCPUs (Intel Xeon).", "PBE single point with band energies (3 atoms, 1,024 k-points, bands at 145 k-points): 4 s on 4 vCPUs (AMD EPYC).", "Together these used 2.2 vCPU-minutes."]}}